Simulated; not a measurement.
{"formula": "Ga2AsP", "space_group": "I-42d", "property": "Bader charges", "method": {"name": "r²SCAN, with Bader's analysis of the density", "program": "our DFT code", "known_error": "In our tests on over 100 crystals, our DFT code's and VASP's mean charges of an element differed by 0.01 e in the median, and by about 0.3 e at most, in perchlorates, where our DFT code's match a calculation with all the electrons."}, "notes": ["A Bader charge is not an oxidation state: in a salt it's usually smaller, and in an alloy it also counts how the atoms share the space.", "Our own script averages the atoms' charges, and gives any maximum of the density on a bond between two like atoms of a non-metal or metalloid to those atoms.", "The remaining notes are on the crystal's structure and ground state.", "The gap in r²SCAN is typically 20 to 30% too narrow, by our tests."], "structure": {"cell": {"a": 5.558, "c": 11.105}, "sites": [["Ga", "8d", 0.2621, 0.25, 0.125], ["As", "4a", 0, 0, 0], ["P", "4b", 0, 0, 0.5]], "relaxed_in": "r²SCAN", "starting_structure": "a calculated one from the Alexandria database"}, "values": {"mean_charges_e": {"Ga": 0.84, "As": -0.77, "P": -0.9}, "mean_basin_volumes_Å3": {"Ga": 15.7, "As": 28.2, "P": 26.2}}, "ground_state": {"method": "r²SCAN", "program": "our DFT code", "energy_above_hull_meV_per_atom": 3, "magnetic_order": "none"}, "notes_on_the_results": {"notes": ["The remaining notes are on the crystal's structure and ground state.", "An estimate puts this formula's other structure higher. It rests on a stored DFT result in our DFT code's r²SCAN+rVV10, shifted by a fit to the scale of our DFT code's r²SCAN. Only the shift depends on a structure that a learned potential relaxed."]}, "run_times": {"this_property": ["Our DFT code, r²SCAN single point with Bader charges (8 atoms, 245 k-points): 25 s on 4 vCPUs (Intel Xeon)."]}}